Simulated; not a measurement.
{"formula": "DyVO4", "space_group": "I4_1/amd", "property": "the band gap in the modified Becke–Johnson potential, a semilocal stand-in for a hybrid", "method": {"name": "the mBJ potential, starting from the crystal as relaxed in r²SCAN", "program": "VASP 6.6.1", "run_in": "mBJ", "in_general": "Tran and Blaha's potential (2009) is made for gaps. It is self-consistent on the ground state's structure and magnetic order, without spin–orbit coupling. In our tests against measured gaps, it erred by 0.2 eV without bias for 29 common s–p semiconductors, where r²SCAN was 0.55 too low. mBJ averaged 0.7 too low for wide-gap insulators, 0.4 for empty d shells and 1.3 for copper(I). Open d shells can be far off. VASP gives the potential and its levels, and our own scripts find the band edges.", "caveats": ["The authors of mBJ fitted its two parameters to the measured band gaps of 23 solids, and this crystal may have been among them.", "Our PAW files hold the 4f electrons of Dy in the core, as those of a trivalent ion, so its 4f moments and levels are left out unless a method treats that shell by name."]}, "values": {"band_gap_in_mBJ_in_eV": 3.81, "excess_of_the_least_direct_gap_over_the_band_gap_in_mBJ_in_eV": 0}, "structure": {"origin_choice": 2, "cell": {"a": 7.121, "c": 6.269}, "sites": [["Dy", "4a", 0, 0.75, 0.125], ["V", "4b", 0, 0.25, 0.375], ["O", "16h", 0, 0.066, 0.2007]], "relaxed_in": "r²SCAN", "starting_structure": "a measured one from the Crystallography Open Database"}, "notes_on_the_results": {"notes": ["Band gap in mBJ, by VASP, on the structure that r²SCAN gave: 3.81 eV, direct, at Γ.", "The potential's strength c, which follows from the cell's mean of |∇ρ|/ρ, is 1.44. Becke and Johnson's own potential has c = 1.", "Band gap in r²SCAN itself, by our DFT code in the ground state: 3.34 eV, direct, at Γ."]}, "run_times": {"this_calculation": ["VASP, mBJ ground state and band-edge search (12 atoms, 4×4×4 k-mesh): 3.2 min on 16 vCPUs (AMD EPYC)."]}}